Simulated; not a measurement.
{"formula": "Na3Ca3ReO8", "space_group": "R-3m", "property": "electric field gradients and quadrupole couplings", "method": {"name": "r²SCAN", "program": "dft", "known_error": "In our tests on 74 crystals, 83 quadrupole couplings of various elements lay typically 10% from the measured ones, and within 25% four times in five, though small ones can be far off."}, "notes": ["The gradients are for atoms at rest. Vzz is the tensor's principal value of largest size. A coupling is the size of eQVzz/h, for the isotope's tabulated quadrupole moment Q (Stone, IAEA, INDC(NDS)-0833, 2021). A site's number counts its element's sites in the structure's order. The gradients are calculated with harder PAW data than usual, which can change the gradients at elements other than Re by about a tenth.", "Spin–orbit coupling is left out, which can move the gradients at and beside Re. In our tests it moved some heavy elements' by next to nothing, and Bi's in Bi₂Se₃ by over half.", "The remaining notes are on the crystal's structure and ground state.", "The gap in r²SCAN is typically 20 to 30% too narrow, by our tests.", "With spin–orbit coupling a gap in r²SCAN is usually too narrow, so it needn't be nearer the real one than the gap without."], "structure": {"cell": {"a": 6.684, "c": 16.302}, "sites": [["Na", "9d", 0.5, 0, 0.5], ["Ca", "9e", 0.5, 0, 0], ["Re", "3a", 0, 0, 0], ["O", "6c", 0, 0, 0.2606], ["O", "18h", 0.1343, 0.8657, 0.0656]], "relaxed_in": "r²SCAN", "starting_structure": "a calculated one from the Alexandria database"}, "values": {"sites": {"Na": {"Vzz_1e21_V_per_m2": 1.16, "asymmetry": 0.69, "isotope": "23Na", "quadrupole_coupling_size_MHz": 2.92, "highest_NQR_line_MHz": 1.57}, "Ca": {"Vzz_1e21_V_per_m2": -6.46, "asymmetry": 0.78, "isotope": "43Ca", "quadrupole_coupling_size_MHz": 6.37, "highest_NQR_line_MHz": 1.28}, "Re": {"Vzz_1e21_V_per_m2": 4.48, "asymmetry": 0.0, "Vzz_axis": "along c", "isotope": "187Re", "quadrupole_coupling_size_MHz": 210, "highest_NQR_line_MHz": 63.0}, "O1": {"Vzz_1e21_V_per_m2": 1.2, "asymmetry": 0.0, "isotope": "17O", "quadrupole_coupling_size_MHz": 0.742, "highest_NQR_line_MHz": 0.223}, "O2": {"Vzz_1e21_V_per_m2": 1.89, "asymmetry": 0.16, "isotope": "17O", "quadrupole_coupling_size_MHz": 1.17, "highest_NQR_line_MHz": 0.35}}}, "ground_state": {"method": "r²SCAN", "program": "dft", "energy_above_hull_meV_per_atom": 47, "magnetic_order": "none"}, "notes_on_the_results": {"notes": ["By Löwdin's projections, Re's d orbitals hold 4.51 electrons, and dxy + dx²−y² − (dxz + dyz)/2 − dz² is 0.00, with z along the axis of Vzz. These counts move charge from anions to cations, so they compare only between sites with like neighbours, and to about 0.03 electron. A positive imbalance makes Vzz more positive, but uneven p orbitals, which aren't counted, often outweigh it."]}, "run_times": {"this_property": ["r²SCAN single point with electric field gradients (15 atoms, 6×6×6 k-mesh, 800 eV cutoff): 66 s on 4 vCPUs (Intel Xeon).", "r²SCAN single point (15 atoms, 6×6×6 k-mesh): 24 s on 4 vCPUs (Intel Xeon).", "Together these used 6.0 vCPU-minutes."]}}